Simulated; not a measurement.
{"formula": "V2FeB2", "space_group": "Immm", "property": "relaxed structure and formation energy", "method": {"name": "r²SCAN", "program": "dft", "known_error": "On magnetic metals in our tests, it missed measured formation enthalpies by 0.08 eV per atom and volumes by 2% on average. Its competing phases and elements may have used any of our builds. Put on one zero, their energies agreed within 0.13 meV per atom in nine of ten, but about one magnetic run in fifty ended in another state."}, "notes": ["A learned potential took the relaxation's first steps, and DFT finished it. No distortion of lower symmetry was looked for, except any that an order of spins or orbitals brings, so the crystal may be unstable against one.", "The hull is built from a list of measured and predicted phases of these elements, in the same method. Most of those were relaxed by a learned potential and then loosely by DFT, which in a few left the potential's cell as it was.", "In our tests the cohesive energies of 22 transition metals missed by 0.4 eV per atom on average, and a compound carries its elements' errors in proportion.", "The states at the Fermi level are averaged over about 0.1 eV.", "The formation energy is relative to bcc V, ferromagnetic bcc Fe and α-rhombohedral B.", "r²SCAN puts the magnetic metals Cr, Fe and Co too low in energy beside many of their compounds, so one that has been made can seem unstable, most of all where that element is among its competing phases. In our tests, the formation energies of CoSb, Co₂P, Zr₂Co, HfCo₂, FeGe, FeSi and Cr₃Si lay about 0.1 to 0.2 eV per atom above measured ones, but those of Pt's alloys with Cr or Fe (CrPt₃, FePt, FePt₃ and Fe₃Pt) lay about as far below.", "r²SCAN can give a metal moments that are too large, or that the real one lacks, and can choose the wrong order."], "structure": {"cell": {"a": 3.047, "b": 4.547, "c": 6.788}, "sites": [["V", "4i", 0, 0, 0.2909], ["Fe", "2b", 0, 0.5, 0.5], ["B", "4g", 0, 0.3099, 0]], "relaxed_in": "r²SCAN", "before_relaxation": {"source": "a guess, made by putting other elements into a known structure and scaling its cell", "space_group": "Immm", "cell": {"a": 3.083, "b": 4.438, "c": 6.911}, "sites": [["V", "4i", 0, 0, 0.2926], ["Fe", "2b", 0, 0.5, 0.5], ["B", "4g", 0, 0.2967, 0]]}}, "values": {"formation_energy_eV_per_atom": -0.607, "energy_above_hull_meV_per_atom": 126, "cohesive_energy_eV_per_atom": 5.89, "band_gap_eV": 0.0, "states_at_fermi_level_per_eV_per_atom": 0.43, "unenhanced_sommerfeld_coefficient_mJ_per_K2_per_mol_of_atoms": 1.02, "density_g_per_cm3": 6.33, "volume_Å3_per_atom": 9.4, "magnetic_order": "ferromagnetic", "kind_of_order_is_decided_in_this_method": true, "net_moment_μB_per_formula_unit": 1.96, "dimensions_of_bonding": 3, "is_polar": false, "nearest_neighbours_Å": {"B–B": 1.73, "Fe–B": 2.08, "V–B": 2.25}, "neighbours": {"V": "6 B (4 at 2.25 and 2 at 2.43 Å), 4 Fe (2 at 2.49 and 2 at 2.68 Å) and 7 V (4 at 2.79, 1 at 2.84 and 2 at 3.05 Å)", "Fe": "4 B at 2.08 Å and 8 V (4 at 2.49 and 4 at 2.68 Å)", "B": "1 B at 1.73 Å, 2 Fe at 2.08 Å and 6 V (4 at 2.25 and 2 at 2.43 Å)"}, "shortest_distances_of_other_pairs_Å": {"Fe–Fe": 3.05}, "lowest_mixture_of_other_formulas": [{"formula": "VB", "space_group": "Cmcm", "share_of_atoms": 0.8, "formation_energy_eV_per_atom": -0.917, "structure_is_from": "the Materials Project"}, {"formula": "Fe", "share_of_atoms": 0.2}], "energy_above_that_mixture_meV_per_atom": 126}, "notes_on_the_results": {"notes": ["Another structure of this formula, one from Alexandria in space group P4/mbm, lies 75 meV per atom below the crystal. That structure has a formation energy of −0.683 eV per atom and 9.4 Å³ per atom, and is listed with 10 atoms in its primitive cell. On its own mesh of k-points, that structure's gap is zero in r²SCAN."]}, "run_times": {"relaxation_and_ground_state": ["The learned potential PET-OMat, first guess at the structure, which DFT may not use (5 atoms): 8 s on 4 vCPUs (AMD EPYC).", "r²SCAN single point, 9 runs: from 5 s (5 atoms, 864 k-points, light settings) to 24 s (5 atoms, 2,048 k-points, spin-polarised) on 4 vCPUs (AMD EPYC), summing to 1.8 min.", "r²SCAN single point, 10 runs (spin-polarised): from 6 s (10 atoms, 384 k-points, light settings) to 27 s (20 atoms, 512 k-points) on 16 vCPUs (AMD EPYC), summing to 2.3 min.", "r²SCAN relaxation, 4 runs (spin-polarised): from 8 s (10 atoms, 384 k-points, 6 steps) to 26 s (20 atoms, 200 k-points, 7 steps) on 16 vCPUs (AMD EPYC), summing to 62 s.", "r²SCAN single point with band energies (5 atoms, 2,048 k-points, bands at 677 k-points, spin-polarised): 12 s on 16 vCPUs (AMD EPYC).", "Together these used 65 vCPU-minutes."]}}